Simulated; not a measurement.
{"formula": "PbPtI6", "space_group": "C2/m", "property": "orbital make-up of the electronic states", "method": {"name": "r²SCAN+rVV10, with Löwdin's projections of the states", "program": "our DFT code", "known_error": "In our tests on 61 crystals, our DFT code and VASP agreed within 0.05 eV on a centre and 1 point on a share nine times in ten, but another choice of orbitals often changes a share by 10 to 60% of itself, and typically moves a centre by 0.1 eV, or by 0.3 for an early metal's d and 0.7 for a metal's p."}, "notes": ["Our DFT code projects the states on free atoms' orbitals, made orthogonal by Löwdin's method, and our own script averages over energy, so counts and shares are approximate.", "A shell's centre is the mean energy of the middle 80% of its filled states, over all its element's atoms, and its marks are the means around their 10% and 90% points. Its count includes its share of the bonds, so a formally empty shell has one too.", "Energies are from the valence-band top, and states are counted down to −12 eV, or −17 for Pb 6s, Pb 6p and I 5p. A shell may have gaps between its marks, so its centre is a mean and needn't be a level. Weight in a distant band can pull a mark far out, and the centre too.", "The shares of the highest filled and the lowest empty state are means over any states that are degenerate with them. Those within 0.3 eV can differ, since a flatter band nearby can outweigh that state.", "The rest of the states lies in shells that aren't named, such as most elements' outer s, or in no orbital, as between the atoms. Most metals' empty p shells aren't projected on, so their neighbours' counts and shares take in part of that weight.", "These states are calculated without spin–orbit coupling, which would split I 5p, Pb 6p and Pt 5d.", "The remaining notes are on the crystal's structure and ground state.", "Without spin–orbit coupling, the gap in r²SCAN+rVV10 of a compound of Pb, Bi or Po can be far wider than the real one, as it is in PbTe and Bi₂Te₃.", "With spin–orbit coupling a gap in r²SCAN+rVV10 is usually too narrow, so it needn't be nearer the real one than the gap without."], "caution": "The crystal's structure or ground state is in some doubt; see the notes after the results.", "structure": {"cell": {"a": 11.847, "b": 8.304, "c": 7.767, "beta": 117.01}, "sites": [["Pb", "2a", 0, 0, 0], ["Pt", "2c", 0, 0, 0.5], ["I", "4i", 0.2105, 0, 0.4482], ["I", "8j", 0.1033, 0.2318, 0.7702]], "relaxed_in": "r²SCAN+rVV10", "starting_structure": "a calculated one from the Alexandria database"}, "values": {"filled_shells": {"Pb 6s": {"electrons_per_atom": 2.0, "centre_eV": -7.24, "lower_mark_eV": -8.7, "upper_mark_eV": -1.8}, "Pb 6p": {"electrons_per_atom": 1.6, "centre_eV": null, "lower_mark_eV": null, "upper_mark_eV": -1.4}, "Pt 5d": {"electrons_per_atom": 8.5, "centre_eV": -3.72, "lower_mark_eV": -4.6, "upper_mark_eV": -1.4}, "I 5p": {"electrons_per_atom": 5.1, "centre_eV": -1.89, "lower_mark_eV": -4.4, "upper_mark_eV": -0.4}}, "shares_within_0.3_eV_of_the_valence_band_top_percent": {"I 5p": 91, "Pb 6s": 4, "Pt 5d": 4, "the rest": 1}, "shares_within_0.3_eV_of_the_conduction_band_bottom_percent": {"I 5p": 66, "Pt 5d": 29, "Pb 6p": 1, "the rest": 4}, "shares_of_the_highest_filled_state_percent": {"I 5p": 91, "Pb 6s": 8, "the rest": 1}, "shares_of_the_lowest_empty_state_percent": {"I 5p": 62, "Pt 5d": 32, "Pb 6p": 1, "the rest": 5}}, "ground_state": {"method": "r²SCAN+rVV10", "program": "our DFT code", "energy_above_hull_meV_per_atom": 69, "magnetic_order": "none"}, "notes_on_the_results": {"notes": ["Part of Pb 6p lies far down, among the s bands, which pull its lower mark down to −12.0 eV, and can pull its centre too, which comes out at −3.46 eV, so neither is given as a value.", "The remaining notes are on the crystal's structure and ground state.", "The crystal's relaxation moved far from the starting structure."]}, "run_times": {"this_property": ["Our DFT code, r²SCAN+rVV10 single point with density of states (8 atoms, 4×4×4 k-mesh, 648-point k-mesh for the density of states): 48 s on 16 vCPUs (Intel Xeon)."]}}